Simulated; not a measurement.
{"formula": "Sc3ZrPd4", "space_group": "R-3m", "property": "Bader charges", "method": {"name": "r²SCAN, with Bader's analysis of the density", "program": "our DFT code", "known_error": "In our tests on over 100 crystals, our DFT code's and VASP's mean charges of an element differed by 0.01 e in the median, and by about 0.3 e at most, in perchlorates, where our DFT code's match a calculation with all the electrons."}, "notes": ["Sites are numbered by element in the order of the structure's list, and are given only where an element's atoms differ by 0.05 e or more.", "A Bader charge is not an oxidation state: in a salt it's usually smaller, and in an alloy it also counts how the atoms share the space.", "Our own script averages the atoms' charges, and gives any maximum of the density on a bond between two like atoms of a non-metal or metalloid to those atoms.", "Electrons between the atoms, as in an electride, count as an atom's unless the density has a maximum there."], "values": {"mean_charges_e": {"Sc": 1.6, "Zr": 1.62, "Pd": -1.6}, "charges_of_unlike_sites_e": {"Pd1": -1.55, "Pd2": -1.66}, "mean_basin_volumes_Å3": {"Sc": 11.0, "Zr": 14.1, "Pd": 24.5}}, "structure": {"cell": {"a": 4.68, "c": 22.975}, "sites": [["Sc", "3a", 0, 0, 0], ["Sc", "6c", 0, 0, 0.2522], ["Zr", "3b", 0, 0, 0.5], ["Pd", "6c", 0, 0, 0.1282], ["Pd", "6c", 0, 0, 0.3774]], "relaxed_in": "r²SCAN", "starting_structure": "a calculated one from the Alexandria database"}, "ground_state": {"method": "r²SCAN", "program": "our DFT code", "energy_above_hull_meV_per_atom": 28, "magnetic_order": "none"}, "run_times": {"this_property": ["Our DFT code, r²SCAN single point with Bader charges (8 atoms, 784 k-points): 20 s on 4 vCPUs (AMD EPYC)."]}}